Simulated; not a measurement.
{"material": "amorphous SiO₂/largely crystalline HfO₂ with an oxide layer of 50% B and 50% In", "family": "dipole layers between amorphous silica and largely crystalline hafnia", "design": {"dopant": "B", "codopant": "In", "share": 50}, "added_cations_1e14_per_cm2": {"B": 3.63, "In": 3.63}, "method": "Learned potentials made this structure. NEP89 quenched the two films, and PET-MAD relaxed them, and then, with every mass set to 25 u, melted the middle of the stack at 5000 K, held it at 3200 K for 4.5 ps, cooled it to 1400 K in 9 ps and then to 100 K, and relaxed it. r²SCAN at 500 eV (PAW, Γ point, dipole correction) then relaxed it for up to 12 steps, towards 0.12 eV/Å. Atoms tagged 0 stayed where the potentials put them, and those tagged 2 moved as one body. The undoped stacks' and crystalline oxides' values were calculated beforehand in the DFT code, with the same PAW files. A threshold shift is the vacuum step of a blank, which is the same stack with a layer of HfO₂, less this stack's.", "check_against_measurements": "This method missed its check: for six elements, differences between mean shifts were 0.32 V off, where 0.25 was allowed and predicting no change gives 0.44. That supports a large change's direction, and not its size. The other quantities are unchecked. No measured shift was compared for B. No measured shift was compared for In.", "limits": "There is no silicon channel, gate metal or fixed charge, and the layer was put at the interface by hand. The potentials have no explicit long-range electrostatics. PET-MAD's energies favour large dipoles more than r²SCAN's do, so it probably exaggerates differences between layers. The slab's free faces can set its gap. The melt's height is fixed by an assumed volume for each oxide, which the added thickness mostly repeats.", "note": "This is one small glass. Its step scatters from glass to glass by 0.6 to 1.2 V, depending on the layer, so only the mean of many is a prediction. A state's shares are as the DFT code divides it among the atoms, and another division would give other shares.", "zero_of_the_shifts": "The blank only adds HfO₂ to HfO₂, which should shift nothing, yet its vacuum step lies 0.26 ± 0.05 V from that of the stack with no layer, for an unknown cause. So the zero of these shifts is unsure by about that much, and those from the blank were mostly more negative than the measured ones. This layer's mean shift is negative from the blank and positive from the stack with no layer, so the calculation doesn't show which way it moves a threshold.", "threshold_shift_of_all_cells_V": {"mean": -0.071, "standard_error": 0.074, "cells": 126, "mean_from_the_stack_with_no_layer": 0.189}, "r2SCAN": {"vacuum_step_hafnia_less_silica_eV": -0.966, "slab_gap_eV": 2.866, "highest_filled_state_shares": {"O": 0.95, "Si": 0.0, "Hf": 0.05, "B": 0.0, "In": 0.0}, "lowest_empty_state_shares": {"O": 0.5, "Si": 0.04, "Hf": 0.03, "B": 0.03, "In": 0.39}, "threshold_shift_V": -0.962, "largest_force_left_eV_per_angstrom": 0.1, "dopants": {"B": {"effective_coordination_number": 2.95, "oxygen_bond_angstrom": 1.381, "share_of_its_oxygens_on_Si": 0.42, "share_of_its_oxygens_on_Hf": 0.42}, "In": {"effective_coordination_number": 4.8, "oxygen_bond_angstrom": 2.159, "share_of_its_oxygens_on_Si": 0.47, "share_of_its_oxygens_on_Hf": 0.63}}, "Si_O_Si_bridges": 40, "oxygens_on_one_Si": 16, "O_O_bonds": 0}, "structure_from_the_learned_potentials": {"cell_angstrom": [10.5, 10.5, 29.0], "elements": "O O O O Si O O Si Si Si O O Si O O O O Si Si O O O O O Si Si O Si O O O O O Si Si Si O Si Si Si Si O O O O O O Si O O O O O O O O O O Si Si Si O O Si O O Si O O O Si O O O O O Hf O O Hf O O O O Hf O O O O O O O Hf O Hf O Hf O O Hf O O Hf Hf Hf Hf O Hf Hf O O Hf O O Hf O O O O O O Hf Hf O Hf O O O O O Hf Hf Hf O O Hf O Hf O O Hf O O O B O O In B In O O O In B In O O O O B O O O", "tags": "10110100000110001001000101100101011111111000110110010101111011101001000121111222212212211111221112221112111221121212212121112112121222221221122211111111111111111111", "positions_angstrom": [[2.88, 6.409, 10.159], [8.428, 9.501, 7.496], [1.49, 2.601, 9.517], [2.834, 5.72, 14.244], [6.46, 1.243, 6.019], [0.001, 6.918, 12.955], [7.334, 5.438, 5.736], [0.918, 10.482, 6.533], [5.293, 10.36, 8.264], [8.407, 6.592, 6.194], [3.147, 2.494, 6.102], [2.862, 4.329, 16.379], [6.051, 9.08, 10.644], [2.041, 4.934, 6.072], [6.105, 4.55, 7.986], [6.341, 0.931, 7.612], [5.256, 10.284, 9.863], [0.314, 2.493, 8.346], [7.405, 8.448, 8.191], [2.295, 0.232, 9.76], [0.814, 1.424, 7.256], [8.409, 8.034, 5.364], [5.873, 8.886, 7.802], [6.839, 2.136, 15.125], [0.693, 5.272, 6.94], [6.841, 0.895, 12.079], [3.543, 3.501, 13.541], [3.574, 0.929, 6.147], [9.287, 2.164, 8.739], [5.168, 5.207, 10.157], [3.861, 0.274, 7.623], [5.55, 1.849, 12.375], [2.281, 0.068, 5.635], [1.03, 9.749, 9.342], [4.328, 6.404, 10.826], [0.191, 5.469, 12.228], [5.822, 4.24, 19.34], [1.342, 6.677, 9.703], [9.313, 1.266, 10.278], [10.01, 7.826, 14.241], [4.02, 2.003, 12.957], [7.872, 6.982, 7.687], [10.147, 10.115, 5.585], [5.003, 0.852, 5.349], [6.407, 9.809, 12.046], [1.127, 8.263, 9.983], [0.218, 3.897, 7.605], [6.84, 3.155, 16.399], [4.286, 2.615, 9.765], [9.927, 5.966, 6.169], [1.153, 6.205, 8.168], [5.063, 7.827, 10.768], [7.592, 0.254, 5.359], [8.414, 7.764, 19.982], [3.555, 4.084, 8.113], [7.715, 1.179, 10.724], [4.342, 5.951, 12.356], [5.485, 6.302, 14.692], [2.81, 1.798, 10.117], [6.264, 4.364, 6.354], [4.188, 6.596, 13.814], [10.105, 10.41, 9.787], [0.349, 5.784, 10.642], [4.898, 4.13, 9.026], [10.113, 1.661, 11.648], [6.743, 2.852, 5.904], [3.355, 4.049, 6.487], [9.43, 4.587, 12.732], [0.94, 9.397, 7.737], [4.732, 4.597, 5.799], [8.635, 9.6, 5.886], [7.379, 8.601, 9.82], [4.512, 9.601, 21.835], [5.492, 6.119, 17.643], [3.917, 1.058, 14.327], [5.576, 8.614, 16.354], [1.762, 6.035, 16.295], [7.28, 0.855, 23.595], [1.982, 9.599, 21.629], [0.74, 2.601, 23.218], [7.28, 7.857, 23.607], [8.513, 7.133, 14.791], [7.28, 4.35, 23.601], [4.837, 4.355, 23.644], [3.937, 9.248, 15.29], [4.837, 7.849, 23.646], [4.516, 2.603, 21.83], [5.91, 8.129, 19.247], [8.425, 0.996, 19.974], [0.635, 4.162, 19.607], [3.148, 4.306, 19.963], [2.975, 0.798, 20.107], [5.985, 2.602, 23.224], [9.759, 9.601, 21.838], [4.123, 4.299, 18.124], [3.918, 8.198, 13.671], [7.006, 2.559, 19.576], [4.838, 0.854, 23.646], [7.231, 6.11, 21.646], [5.984, 9.601, 23.227], [3.21, 7.982, 19.946], [0.722, 9.352, 17.566], [7.11, 9.768, 19.535], [0.735, 6.102, 23.22], [1.753, 2.483, 19.505], [1.809, 9.688, 19.604], [8.531, 9.662, 18.015], [3.397, 7.852, 22.115], [5.98, 6.102, 23.227], [9.061, 1.278, 15.325], [8.241, 4.441, 19.978], [8.644, 7.853, 22.128], [0.568, 0.833, 19.273], [7.23, 9.603, 21.642], [7.106, 6.007, 19.443], [4.514, 6.104, 21.827], [10.092, 4.355, 23.648], [1.562, 4.597, 12.612], [2.034, 7.855, 23.593], [3.045, 9.579, 17.867], [9.76, 6.105, 21.834], [1.483, 5.899, 19.614], [4.22, 7.785, 18.192], [5.972, 0.85, 19.293], [3.4, 4.353, 22.112], [7.77, 2.541, 17.623], [2.191, 10.216, 15.788], [1.987, 2.604, 21.629], [2.952, 6.092, 18.166], [2.034, 4.349, 23.586], [6.706, 6.858, 16.152], [3.402, 0.852, 22.112], [8.648, 4.354, 22.127], [10.093, 0.853, 23.647], [9.763, 2.605, 21.834], [0.739, 9.599, 23.219], [0.36, 2.486, 17.121], [8.65, 0.853, 22.124], [2.033, 0.85, 23.583], [8.084, 6.683, 17.72], [9.706, 7.912, 18.333], [1.984, 6.108, 21.633], [10.091, 7.85, 23.651], [7.236, 2.608, 21.64], [7.902, 1.448, 14.656], [7.882, 1.011, 13.34], [0.244, 4.4, 15.637], [10.289, 0.889, 13.576], [2.641, 4.565, 13.415], [9.501, 1.048, 17.799], [5.298, 3.217, 16.797], [2.967, 1.682, 11.76], [7.411, 4.628, 15.885], [3.038, 2.282, 15.88], [0.47, 3.024, 15.875], [9.028, 5.04, 14.666], [0.43, 6.321, 17.835], [1.061, 2.273, 14.832], [0.575, 7.911, 19.812], [3.166, 7.631, 16.203], [1.912, 9.672, 16.998], [0.503, 7.336, 15.406], [3.1, 2.453, 18.003], [10.007, 9.374, 13.896]]}, "structure_after_r2SCAN": {"cell_angstrom": [10.5, 10.5, 29.0], "elements": "O O O O Si O O Si Si Si O O Si O O O O Si Si O O O O O Si Si O Si O O O O O Si Si Si O Si Si Si Si O O O O O O Si O O O O O O O O O O Si Si Si O O Si O O Si O O O Si O O O O O Hf O O Hf O O O O Hf O O O O O O O Hf O Hf O Hf O O Hf O O Hf Hf Hf Hf O Hf Hf O O Hf O O Hf O O O O O O Hf Hf O Hf O O O O O Hf Hf Hf O O Hf O Hf O O Hf O O O B O O In B In O O O In B In O O O O B O O O", "tags": "10110100000110001001000101100101011111111000110110010101111011101001000121111222212212211111221112221112111221121212212121112112121222221221122211111111111111111111", "positions_angstrom": [[2.882, 6.436, 10.102], [8.428, 9.501, 7.496], [1.496, 2.624, 9.496], [2.712, 5.995, 14.002], [6.46, 1.243, 6.019], [-0.084, 7.008, 12.824], [7.334, 5.438, 5.736], [0.918, 10.482, 6.533], [5.293, 10.36, 8.264], [8.407, 6.592, 6.194], [3.147, 2.494, 6.102], [2.8, 4.832, 16.17], [6.071, 9.125, 10.627], [2.041, 4.934, 6.072], [6.105, 4.55, 7.986], [6.341, 0.931, 7.612], [5.274, 10.333, 9.857], [0.314, 2.493, 8.346], [7.405, 8.448, 8.191], [2.31, 0.258, 9.758], [0.814, 1.424, 7.256], [8.409, 8.034, 5.364], [5.873, 8.886, 7.802], [6.925, 2.615, 14.868], [0.693, 5.272, 6.94], [6.827, 0.956, 12.04], [3.541, 3.722, 13.424], [3.574, 0.929, 6.147], [9.287, 2.164, 8.739], [5.164, 5.215, 10.144], [3.861, 0.274, 7.623], [5.532, 1.942, 12.271], [2.281, 0.068, 5.635], [1.035, 9.779, 9.344], [4.34, 6.459, 10.741], [0.116, 5.542, 12.125], [5.707, 4.723, 19.063], [1.343, 6.715, 9.674], [9.319, 1.311, 10.284], [9.908, 8.109, 13.952], [4.023, 2.195, 12.855], [7.872, 6.982, 7.687], [10.147, 10.115, 5.585], [5.003, 0.852, 5.349], [6.391, 9.863, 12.037], [1.141, 8.293, 9.979], [0.218, 3.897, 7.605], [6.755, 3.619, 16.138], [4.296, 2.622, 9.751], [9.927, 5.966, 6.169], [1.153, 6.205, 8.168], [5.076, 7.874, 10.634], [7.592, 0.254, 5.359], [8.256, 8.292, 19.696], [3.555, 4.084, 8.113], [7.719, 1.194, 10.696], [4.358, 6.09, 12.281], [5.355, 6.631, 14.559], [2.808, 1.831, 10.089], [6.264, 4.364, 6.354], [4.079, 6.879, 13.65], [10.132, 10.456, 9.813], [0.298, 5.838, 10.55], [4.898, 4.13, 9.026], [10.094, 1.796, 11.629], [6.743, 2.852, 5.904], [3.355, 4.049, 6.487], [9.353, 4.681, 12.641], [0.94, 9.397, 7.737], [4.732, 4.597, 5.799], [8.635, 9.6, 5.886], [7.408, 8.644, 9.817], [4.349, 10.144, 21.541], [5.377, 6.62, 17.419], [3.921, 1.313, 14.262], [5.418, 9.061, 16.038], [1.63, 6.476, 16.067], [7.118, 1.397, 23.3], [1.82, 10.142, 21.335], [0.578, 3.144, 22.923], [7.118, 8.4, 23.312], [8.396, 7.495, 14.505], [7.117, 4.892, 23.307], [4.674, 4.898, 23.349], [3.756, 9.621, 14.953], [4.674, 8.392, 23.352], [4.353, 3.146, 21.536], [5.751, 8.688, 18.917], [8.278, 1.506, 19.687], [0.491, 4.69, 19.362], [3.003, 4.85, 19.69], [2.832, 1.311, 19.792], [5.823, 3.144, 22.929], [9.596, 10.143, 21.544], [4.012, 4.839, 17.909], [3.801, 8.467, 13.391], [6.872, 3.048, 19.295], [4.676, 1.396, 23.352], [7.069, 6.652, 21.352], [5.821, 10.144, 22.933], [3.086, 8.568, 19.622], [0.487, 9.906, 17.244], [6.948, 10.285, 19.244], [0.572, 6.644, 22.925], [1.577, 2.992, 19.192], [1.695, 10.215, 19.285], [8.346, 10.152, 17.725], [3.235, 8.394, 21.82], [5.817, 6.645, 22.933], [9.074, 1.571, 15.208], [8.116, 4.984, 19.686], [8.482, 8.396, 21.834], [0.412, 1.321, 19.044], [7.067, 10.146, 21.348], [6.981, 6.515, 19.164], [4.352, 6.646, 21.533], [9.93, 4.898, 23.354], [1.503, 4.687, 12.49], [1.871, 8.397, 23.299], [2.831, 10.052, 17.384], [9.598, 6.648, 21.54], [1.326, 6.42, 19.346], [4.077, 8.291, 17.867], [5.824, 1.378, 18.986], [3.238, 4.895, 21.817], [7.668, 3.022, 17.366], [1.848, 10.377, 15.258], [1.824, 3.147, 21.335], [2.818, 6.605, 17.932], [1.871, 4.891, 23.292], [6.6, 7.344, 15.898], [3.24, 1.394, 21.818], [8.486, 4.896, 21.832], [9.931, 1.396, 23.352], [9.6, 3.148, 21.54], [0.576, 10.142, 22.924], [0.286, 2.988, 17.024], [8.488, 1.395, 21.829], [1.871, 1.392, 23.288], [7.964, 7.189, 17.448], [9.559, 8.431, 18.06], [1.822, 6.651, 21.339], [9.929, 8.392, 23.356], [7.073, 3.15, 21.346], [7.913, 1.754, 14.519], [7.812, 1.103, 13.318], [0.191, 4.799, 15.432], [10.429, 1.099, 13.575], [2.592, 4.782, 13.259], [9.382, 1.5, 17.548], [5.185, 3.652, 16.477], [2.922, 1.786, 11.74], [7.298, 5.105, 15.699], [3.187, 2.827, 15.687], [0.48, 3.456, 15.759], [8.928, 5.399, 14.489], [0.285, 6.823, 17.583], [1.12, 2.646, 14.797], [0.434, 8.462, 19.521], [3.069, 7.977, 15.896], [1.651, 10.083, 16.562], [0.38, 7.766, 15.176], [3.031, 2.977, 17.789], [9.933, 9.608, 13.438]]}, "run_times": ["melt and quench of 2 cells with the learned potential PET-MAD, 64 runs (164 atoms): 2,041 to 6,182 s each on 4 vCPUs (AMD EPYC, Intel Xeon).", "r²SCAN relaxation, 128 runs (164 atoms): 115 to 1,090 s each on 16 vCPUs (AMD EPYC, Intel Xeon).", "HSE06 single point, 4 runs (164 atoms): 442 to 849 s each on 16 vCPUs (AMD EPYC, Intel Xeon)."]}